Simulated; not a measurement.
{"formula": "C7H9N", "space_group": "Fdd2", "property": "relaxed structure and formation energy", "method": {"name": "r²SCAN+rVV10", "program": "dft", "known_error": "On molecular and organic crystals with hydrogen in our tests, none with a Hubbard U, it put 14 formation energies 0.1 eV per atom below their measured enthalpies, and made volumes 5% too small, on average. Its competing phases and elements may have used any of our builds. Put on one zero, their energies agreed within 0.13 meV per atom in nine of ten, but about one magnetic run in fifty ended in another state."}, "notes": ["The hull is built from a list of measured and predicted phases of these elements, in the same method. Most of those were relaxed by a learned potential and then loosely by DFT, which in a few left the potential's cell as it was.", "The formation energy leaves out zero-point energy, which matters with so much hydrogen.", "The cohesive energy is relative to free atoms, and not to free molecules.", "An organic compound can lie far above the hull and still keep, since its bonds change only over high barriers.", "The groups are judged by their atoms' distances, and leave out bonds to metals.", "A label such as C1 counts that element's sites, in the structure's order.", "The formation energy is relative to graphite, H₂ molecules and N₂ molecules.", "Our list of phases has no other structure of this formula, so none was compared.", "In a crystal of molecules, the gap in r²SCAN+rVV10 was typically 35 to 45% narrower than by G₀W₀ in our tests."], "values": {"formation_energy_eV_per_atom": -0.077, "energy_above_hull_meV_per_atom": 123, "cohesive_energy_eV_per_atom": 4.77, "band_gap_eV": 4.2, "gap_is_direct": false, "least_direct_gap_eV": 4.38, "density_g_per_cm3": 1.17, "volume_Å3_per_atom": 8.92, "magnetic_order": "none", "covalent_groups_of_non_metals_per_formula_unit": {"C7H9N": 1}, "dimensions_of_bonding": 0, "is_polar": true, "nearest_neighbours_Å": {"C–H": 1.08, "C–N": 1.34}, "neighbours": {"C1 and C2": "1 H at 1.08 to 1.09 Å and 2 C at 1.39 Å (C–C–C 119°)", "C3": "1 N at 1.34 Å and 2 C at 1.39 and 1.50 Å", "C4": "3 H at 1.09 Å and 1 C at 1.50 Å", "H1, H2, H3, H4 and H5": "1 C at 1.08 to 1.09 Å", "N": "2 C at 1.34 Å (120° apart)"}, "lowest_mixture_of_other_formulas": [{"formula": "CH4", "space_group": "I-43m", "share_of_atoms": 0.441, "formation_energy_eV_per_atom": -0.258, "structure_is_from": "the Materials Project"}, {"formula": "C", "share_of_atoms": 0.324}, {"formula": "NH3", "space_group": "P2_13", "share_of_atoms": 0.235, "formation_energy_eV_per_atom": -0.365, "structure_is_from": "the Materials Project"}], "energy_above_that_mixture_meV_per_atom": 123}, "measured": ["Measured at 120 K: a = 13.782 Å, b = 14.805 Å and c = 6.317 Å (Bond et al., Acta Crystallographica E, 2001; COD 2200702). The relaxed volume is 5.9% smaller. In the measured cell, the relaxed fractional coordinates put every atom but H within 0.12 Å of its measured place, and every H within 0.29 Å. A measured place of H is often rough, above all where it was found with X-rays, which hardly see H and put it too near the atom that it is bonded to.", "Measured: volume 9.48 Å³/atom (120 K, diffraction)."], "structure": {"cell": {"a": 13.557, "b": 14.45, "c": 6.193}, "sites": [["C", "8a", 0, 0, 0], ["C", "16b", 0.0206, 0.0805, 0.886], ["C", "16b", 0.0196, 0.078, 0.6609], ["C", "16b", 0.039, 0.1622, 0.5267], ["H", "8a", 0, 0, 0.1756], ["H", "16b", 0.0376, 0.1445, 0.9695], ["H", "16b", 0.0306, 0.3108, -0.0367], ["H", "16b", 0.0852, 0.1446, 0.3882], ["H", "16b", 0.0754, 0.2166, 0.6191], ["N", "8a", 0, 0, 0.552]], "relaxed_in": "r²SCAN+rVV10", "before_relaxation": {"source": "a measured one from the Crystallography Open Database", "space_group": "Fdd2", "cell": {"a": 13.782, "b": 14.805, "c": 6.317}, "sites": [["C", "8a", 0, 0, 0], ["C", "16b", 0.0153, 0.0788, 0.8878], ["C", "16b", 0.0155, 0.0766, 0.6666], ["C", "16b", 0.0315, 0.1606, 0.5386], ["H", "8a", 0, 0, 0.1424], ["H", "16b", 0.03, 0.137, 0.9604], ["H", "16b", 0.0313, 0.312, 0.0039], ["H", "16b", 0.0658, 0.1453, 0.4076], ["H", "16b", 0.0704, 0.2036, 0.6206], ["N", "8a", 0, 0, 0.5591]]}}, "notes_on_the_results": {"notes": ["DFT reaches this structure both by itself and after a learned potential has taken the relaxation's first steps. No distortion of lower symmetry was looked for, except any that an order of spins or orbitals brings, so the crystal may be unstable against one.", "Its volume ends 6% smaller than in the measured structure from which it began. The calculation leaves out thermal and zero-point expansion.", "The strongest bonds, judged by their lengths, form separate C₇H₉N groups, and the shortest contact between those is H–N at 2.33 Å. Between atoms other than H it is C–N at 3.42 Å.", "No moments survive from a start with parallel spins.", "The band gap is indirect, from a point near k = (0, 0.13, 0.48) to Γ. The least direct gap lies at the zone-boundary point k = (0.5, 0.5, 0.5). Here k is in the reciprocal axes of the conventional cell."]}, "run_times": {"relaxation_and_ground_state": ["The learned potential PET-MAD, first guess at the structure, which DFT may not use (34 atoms): 21 s on 4 vCPUs (AMD EPYC).", "r²SCAN+rVV10 single point, 2 runs (34 atoms, 32 k-points, spin-polarised): 8 to 9 s each on 16 vCPUs (AMD EPYC).", "r²SCAN+rVV10 relaxation, 4 runs (34 atoms): from 8 s (24 k-points, 3 steps) to 16 s (32 k-points, 11 steps) on 16 vCPUs (AMD EPYC), summing to 51 s.", "r²SCAN+rVV10 single point with band energies, 2 runs (34 atoms, 32 k-points): 10 s (bands at 49 k-points) and 11 s (bands at 63 k-points) on 16 vCPUs (AMD EPYC).", "Together these used 25 vCPU-minutes."]}}